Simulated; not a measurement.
{"formula": "MgCo2V2O8", "space_group": "Pm", "property": "Bader charges", "method": {"name": "r²SCAN+U (U = 2.3 eV on Co and 1 eV on V), with Bader's analysis of the density", "program": "our DFT code", "known_error": "In our tests on over 100 crystals, our DFT code's and VASP's mean charges of an element differed by 0.01 e in the median, and by about 0.3 e at most, in perchlorates, where our DFT code's match a calculation with all the electrons."}, "notes": ["Sites are numbered by element in the order of the structure's list, and are given only where an element's atoms differ by 0.05 e or more.", "A Bader charge is not an oxidation state: in a salt it's usually smaller, and in an alloy it also counts how the atoms share the space.", "Our own script averages the atoms' charges, and gives any maximum of the density on a bond between two like atoms of a non-metal or metalloid to those atoms.", "The remaining notes are on the crystal's structure and ground state.", "The crystal's structure is within 0.1 Å of space group Amm2.", "In our tests on oxides, the gap in r²SCAN with a U missed measured ones by 0.5 eV on average, and was about as often too wide as too narrow.", "r²SCAN+U can choose the wrong magnetic order, or give one to a crystal that really has none.", "With a U, an order of the d orbitals can distort a crystal far more than it really does."], "caution": "The crystal's structure or ground state is in some doubt; see the notes after the results.", "values": {"mean_charges_e": {"Mg": 1.75, "Co": 1.48, "V": 2.26, "O": -1.15}, "charges_of_unlike_sites_e": {"V1": 2.21, "V2": 2.3, "O1": -1.3, "O2": -1.3, "O3": -1.1, "O4": -1.1, "O5": -1.22, "O6": -1.0}, "mean_basin_volumes_Å3": {"Mg": 5.2, "Co": 9.2, "V": 7.5, "O": 14.3}}, "structure": {"cell": {"a": 5.134, "b": 6.327, "c": 5.16, "beta": 113.72}, "sites": [["Mg", "1a", 0, 0, 0], ["Co", "2c", 0.3364, 0.2573, 0.6582], ["V", "1a", 0.6822, 0, 0.3121], ["V", "1b", 0.982, 0.5, 0.0154], ["O", "1a", 0.0602, 0, 0.4213], ["O", "1a", 0.5731, 0, 0.9353], ["O", "1b", 0.1164, 0.5, 0.3783], ["O", "1b", 0.6186, 0.5, 0.8842], ["O", "2c", 0.0953, 0.2756, 0.9002], ["O", "2c", 0.566, 0.2089, 0.4245]], "relaxed_in": "r²SCAN+U (U = 2.3 eV on Co and 1 eV on V)", "starting_structure": "a calculated one from the Materials Project"}, "ground_state": {"method": "r²SCAN+U", "program": "our DFT code", "energy_above_hull_meV_per_atom": 84, "magnetic_order": "ferromagnetic", "kind_of_order_is_decided_in_this_method": false}, "notes_on_the_results": {"notes": ["The remaining notes are on the crystal's structure and ground state.", "The crystal's relaxation began in space group Amm2 with 13 atoms in the primitive cell, and didn't keep that symmetry.", "Another structure of this formula, one from the Materials Project in space group C2/m, lies 65 meV per atom below the crystal.", "The magnetic order is undecided, since the lowest states are too close to rank with confidence.", "The gap depends on the order: in r²SCAN+U and on the same k-points, another state, with opposed spins and no net moment, has a gap that is 0.06 eV wider."]}, "run_times": {"this_property": ["Our DFT code, r²SCAN+U single point with Bader charges (13 atoms, 320 k-points, spin-polarised): 47 s on 16 vCPUs (AMD EPYC)."]}}